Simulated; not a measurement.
{"formula": "AlN", "space_group": "P6_3mc", "property": "the electronic and static permittivities, Born charges and optical vibrations at Γ", "method": {"name": "the dielectric response, starting from the crystal as relaxed in HSEsol", "program": "our DFT code", "run_in": "HSEsol", "as_run": ["Our DFT code calculated the response to a field and the vibrations at Γ by perturbation theory in HSEsol, for the relaxed crystal."], "by_quantity": ["birefringence: HSEsol, of the electrons alone, at long wavelengths; in size", "refractive index: HSEsol, of the electrons alone, at long wavelengths"], "in_general": "Perturbation theory gives the electronic permittivity and, except in most magnets, the Born charges. Where it can't take the ground state's functional, another stands in. Harmonic vibrations give the ions' part. Against measurements, r²SCAN's electronic permittivity was typically 5% off (HSE06's 2%), at worst 31% high or 66% low, and the top frequency 3%. Across 120 crystals, r²SCAN's static permittivity was typically 4% off below 20, and 21% above. Our DFT code gives the electrons' response and force constants. A repeat uses VASP. Our own scripts take slopes where runs give only forces or Berry phases, impose symmetry and sum rules, find the modes, and apply Gonze and Lee's formulas."}, "notes": ["Our DFT code calculated the response to a field and the vibrations at Γ by perturbation theory in HSEsol, for the relaxed crystal."], "values": {"electronic_permittivity": 4.15, "static_permittivity": 8.1, "refractive_index": 2.036, "birefringence": 0.044, "lowest_optical_vibration_at_Γ_in_cm⁻¹": 248, "highest_vibration_at_Γ_without_the_longitudinal_shift_in_cm⁻¹": 751, "highest_vibration_at_Γ_with_the_longitudinal_shift_in_cm⁻¹": 940}, "structure": {"cell": {"a": 3.094, "c": 4.945}, "sites": [["Al", "2b", "1/3", "2/3", 0], ["N", "2b", "1/3", "2/3", 0.3824]], "relaxed_in": "HSEsol", "starting_structure": "a measured one from the Crystallography Open Database"}, "notes_on_the_results": {"notes": ["Electronic permittivity ε∞, with the ions held: 4.09 in the plane of a and b and 4.27 along c, with a mean of 4.15. Well below the gap and above the vibrations, the mean gives a refractive index of 2.036, and the birefringence is 0.044, with the higher index for a field along c.", "Born charges in e, as means over directions: Al +2.59, N −2.59. For a shift and a field along c they are +2.69 and −2.69.", "Static permittivity, with the ions free and the cell held: 7.62 in the plane of a and b and 9.06 along c, with a mean of 8.10. Of the 3.95 that the ions add to the mean, 2.36 comes from the vibration at 688 cm⁻¹ (kinetic energy 66% N and 34% Al) and 1.60 from that at 628 cm⁻¹ (66% N and 34% Al). The polar vibrations' mean frequency, weighted by what each adds and taken over inverse squares, is 662 cm⁻¹.", "Optical vibrations at Γ, without the longitudinal shift, in cm⁻¹: 248 (×2), 563, 628*, 676 (×2), 688* (×2), 751. Those marked * are infrared-active. The lowest one's kinetic energy is 71% Al and 29% N, and the highest one's 100% N. With the field that a long polar wave brings, the highest frequency in any direction is 940 cm⁻¹, and that vibration's kinetic energy is 66% N and 34% Al."]}, "run_times": {"this_calculation": ["Our DFT code, HSEsol DFPT Γ-point phonons with their ground state (4 atoms, 320 k-points): 89 s on 16 vCPUs (Intel Xeon).", "Our DFT code, HSEsol single point (4 atoms, 75 k-points): 7 s on 16 vCPUs (Intel Xeon).", "Our DFT code, HSEsol DFPT permittivity and Born charges with their ground state (4 atoms, 75 k-points, 144-point k-mesh for the field's response in a reduced basis, 48-point k-mesh for the exact exchange in that response): 1.9 min on 16 vCPUs (Intel Xeon).", "Together these used 56 vCPU-minutes."]}}